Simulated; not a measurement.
{"formula": "VPtGa", "space_group": "Cmmm", "property": "electric field gradients and quadrupole couplings", "method": {"name": "r²SCAN", "program": "dft", "known_error": "These runs use the DFT code's usual PAW data, as the ground state did."}, "notes": ["The gradients are for atoms at rest. Vzz is the tensor's principal value of largest size. A coupling is the size of eQVzz/h, for the isotope's tabulated quadrupole moment Q (Stone, IAEA, INDC(NDS)-0833, 2021). A site's number counts its element's sites in the structure's order.", "Spin–orbit coupling is left out, which can move the gradients at and beside Pt. In our tests it moved some heavy elements' by next to nothing, and Bi's in Bi₂Se₃ by over half.", "We haven't compared a gradient at Pt with measurement, so the known error doesn't cover it.", "The gradients are those of the magnetic state, whose order, uneven filling of the orbitals or slight distortion can give a site a gradient or an asymmetry that the structure's symmetry forbids. Where it makes a site's atoms differ, the largest is given. An NQR line leaves out the hyperfine field of that order, which would split it.", "The remaining notes are on the crystal's structure and ground state.", "r²SCAN can give a metal moments that are too large, or that the real one lacks, and can choose the wrong order.", "r²SCAN's large moments on V made several metals' volumes over 5% too large in our tests."], "caution": "Some of these results are doubtful; see the notes after them.", "structure": {"cell": {"a": 3.981, "b": 12.558, "c": 3.471}, "sites": [["V", "2a", 0, 0, 0], ["V", "2c", 0.5, 0, 0.5], ["Pt", "4i", 0, 0.3326, 0], ["Ga", "4j", 0, 0.161, 0.5]], "relaxed_in": "r²SCAN", "starting_structure": "a calculated one from the Alexandria database"}, "values": {"sites": {"V1": {"Vzz_1e21_V_per_m2": -1.6, "asymmetry": 0.71, "isotope": "51V", "quadrupole_coupling_size_MHz": 2.01, "highest_NQR_line_MHz": 0.408}, "V2": {"Vzz_1e21_V_per_m2": 2.36, "asymmetry": 0.04, "isotope": "51V", "quadrupole_coupling_size_MHz": 2.97, "highest_NQR_line_MHz": 0.637}, "Pt": {"Vzz_1e21_V_per_m2": 18.5, "asymmetry": 0.72, "Vzz_axis": "along c"}, "Ga": {"Vzz_1e21_V_per_m2": -0.44, "asymmetry": 0.95, "isotope": "69Ga", "quadrupole_coupling_size_MHz": 1.82, "highest_NQR_line_MHz": 1.04}}}, "ground_state": {"method": "r²SCAN", "program": "dft", "energy_above_hull_meV_per_atom": 60, "magnetic_order": "ferrimagnetic"}, "notes_on_the_results": {"notes": ["By Löwdin's projections in the DFT code, Pt's d orbitals hold 8.99 electrons, and dxy + dx²−y² − (dxz + dyz)/2 − dz² is −0.05, with z along the axis of Vzz. These counts move charge from anions to cations, so they compare only between sites with like neighbours, and to about 0.03 electron. A positive imbalance makes Vzz more positive, but uneven p orbitals, which aren't counted, often outweigh it.", "The gradient at Pt is what is left of large parts that cancel.", "At V1, V2 and Ga, a coarser mesh of k-points may change the gradient by up to a quarter, or by 0.04 × 10²¹ V/m² where it is small.", "Where the asymmetry is near 1, Vzz's sign and axis say little.", "The remaining notes are on the crystal's structure and ground state.", "The crystal's relaxation moved far from the starting structure.", "The crystal's relaxation began in space group C2/m with 6 atoms in the primitive cell, and ended within 0.03 Å of the higher symmetry of space group Cmmm.", "The crystal lies 60 meV per atom above another structure of this formula, one built by analogy with a form of MnPtGa, in space group P6_3/mmc."]}, "run_times": {"this_property": ["r²SCAN single point with electric field gradients (6 atoms, 4,608 k-points, spin-polarised): 2.5 min on 16 vCPUs (Intel Xeon).", "r²SCAN single point with electric field gradients on a coarser k-mesh as a check (6 atoms, 2,160 k-points, spin-polarised): 73 s on 16 vCPUs (Intel Xeon).", "r²SCAN single point (6 atoms, 1,080 k-points, spin-polarised): 26 s on 16 vCPUs (AMD EPYC).", "Together these used 67 vCPU-minutes."]}}